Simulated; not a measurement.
{"fragment": "Si3H8", "formula": "Si3H8", "face": "C49-TiSi₂(021)", "about": "Part of a network of reactions for the thermal atomic layer deposition of TiSi2 on itself. The slab was cut from the crystal at rev-vdW-DF2's lattice (a = 3.537, b = 13.585, c = 3.572 Å), and is 8.6 Å thick, with its lowest 56% of atoms held and Si outermost. In rev-vdW-DF2 it had the lowest surface energy, by only 0.1%, of 34 endings of 9 low-index faces that aren't polar, each in its smallest cell, at chemical potentials midway between those of the film's equilibria with its two neighbouring solids. In rev-vdW-DF2's tests of this slab with Cl, CO and an adatom, a finer k-mesh than the energies' moved an energy of adsorption by up to 0.010 eV (0.7%), a wider cell (where the site was the same) by 0.01 eV (0.8%), and more held layers by 0.04 eV (3.3%), where the percentages are of those energies' mean size. By rev-vdW-DF2's static energies this ending would take up more Si even at the film's Si-poor limit, so a lone fragment here binds to a face that would probably be partly covered. The solid TiSi2 of a cycle's reactions is the usual form, against which this one's static energy is -0.015 eV an atom in rev-vdW-DF2. The film is taken to be this form of the crystal, though it may grow in another, or be amorphous.", "method": "Plane-wave PAW DFT. rev-vdW-DF2 made the structures and vibrations, from starts that learned potentials proposed, and r²SCAN+rVV10, optB88-vdW and RPBE are single points on those structures. optB88-vdW is close kin to rev-vdW-DF2, so their agreement shows little, and RPBE has no dispersion, so it binds large fragments too weakly. A star marks what is adsorbed. Each fragment is alone in its cell on a clean face, where a film that grows is crowded and rough. Energies are electronic, with no zero-point energy unless they say so. The slab is Ti30Si60, with its lowest 50 atoms held, in a cell of 1.36 nm² by 27.5 Å, with a dipole correction. Its k-mesh is 2×2 shifted for structures and 3×3 for energies, which are extrapolated from a Gaussian smearing of 0.2 eV. Each energy had a search for lower electronic states. rev-vdW-DF2's also tested for a magnet, and the other methods have spin only where it found one. Free molecules and solids were relaxed in rev-vdW-DF2 too, in cells and meshes of their own, and each method has one cutoff for them and the slab. Atoms count as bonded within 1.22 times the sum of their covalent radii plus 0.1 Å, and hollows of different stacking aren't told apart. Wavenumbers are with the slab held still, so by the reduced mass the stretch of a bond to one of its atoms is too low, by up to about half where that atom is much the lighter.", "search": "The learned potential PET-MAD relaxed 112 starts, which were made by bringing the free molecule down onto the face, and as that could put its centre on the slab, 48 more that were docked. It then tried 64 changes to the lowest. Another learned potential relaxed 144 more starts. DFT relaxed 5 of the proposed structures.", "known_errors": ["Against 9 binding energies of H, O and small molecules on Ru, Rh and Ir, derived from measurements, the mean absolute error was 0.33 eV (29% of the mean size) in rev-vdW-DF2, 0.49 (43%) in r²SCAN+rVV10, 0.33 (29%) in optB88-vdW and 0.29 (25%) in RPBE. In rev-vdW-DF2, all of them were too strong. RPBE's error is mostly that of NH₃ and two alkanes, which it binds too weakly or not at all. In rev-vdW-DF2, 7 differences between them of over 0.2 eV (0.61 on average) were 25% off, and 100% had the right sign. So rev-vdW-DF2 missed our pass mark (0.2 eV and 25%, with differences under 50% off and 85% right in sign). Trends between faces are barely tested. No measured case had a halogen, a precursor or a large ligand, or was on Mo or a compound.", "A random 75 early fragments were searched again, about three times as hard and from another seed. In rev-vdW-DF2 that found a state over 0.1 eV lower (3% of a mean formation energy) in 6 of them, by at most 0.8 eV. The larger ones among them had had about 50 to 65 starts on PET-MAD, where later ones have 112."], "in_rev-vdW-DF2": {"bonded": "Si to 1 Si and 1 Ti (×2); H to 1 Ti; H to 1 Si and 1 Ti", "bonds_to_the_slab_Å": {"Si1–Si(s)": [2.36], "Si1–Ti(s)": [2.74], "H3–Ti(s)": [1.9], "Si5–Si(s)": [2.45], "Si5–Ti(s)": [2.63], "H6–Si(s)": [1.79], "H6–Ti(s)": [1.92]}, "own_bonds_Å": {"Si1–H2": 1.49, "Si1–H3": 1.59, "Si1–H4": 1.49, "Si1–Si5": 2.92, "Si5–H6": 1.73, "Si5–H7": 1.51, "Si5–Si8": 2.37, "Si8–H9": 1.5, "Si8–H10": 1.5, "Si8–H11": 1.49}, "bader_charge_e": -0.54, "bader_charges_e": {"Si1": 1.72, "Si5": 0.72, "Si8": 2.0}, "work_function_eV": {"clean": 4.95, "with_it": 4.59}, "d_band_centre_of_the_bonded_atoms_when_clean_eV": 1.01, "largest_move_of_a_slab_atom_Å": 0.18, "wavenumbers_cm-1": "53 78 94 117 155 169 207 240 285 306 412 422 450 473 542 572 620 693 702 825 858 894 910 923 1140 1229 1561 2019 2121 2142 2144 2160 2162", "poses_and_their_eV_above_it_on_the_structures_mesh": [["Si to 1 Si and 1 Ti (×2); H to 1 Ti; H to 1 Si and 1 Ti", 0.0], ["Si to 1 Si and 2 Ti; H to 1 Ti (×2)", 0.31], ["Si to 1 Ti (×2); H to 1 Ti (×2)", 0.42]], "structure_Å": "Si1 0.00 0.00 1.47; H2 -1.08 0.68 2.24; H3 0.89 1.19 0.91; H4 0.97 -0.68 2.39; Si5 -0.63 -2.85 1.35; H6 -0.49 -4.41 0.61; H7 0.63 -3.09 2.16; Si8 -2.33 -2.60 2.98; H9 -1.65 -2.00 4.17; H10 -2.88 -3.94 3.38; H11 -3.43 -1.70 2.54; Ti(s) 0.86 0.89 -0.97; Si(s) -0.94 -1.13 -0.37; Ti(s) -0.69 -3.67 -1.15; Si(s) -0.47 -6.10 0.03"}, "run_times": ["a search for a fragment's poses with the learned potential PET-MAD (101 atoms): 1,217 s on 16 vCPUs (Intel Xeon).", "relaxations with a learned potential, and not DFT (101 atoms): 16 s on one shared H100.", "rev-vdW-DF2 relaxation of a slab, 6 runs (90 to 101 atoms): 52 to 331 s each on 16 vCPUs (AMD EPYC, Intel Xeon).", "rev-vdW-DF2 single point on a slab, with a search for lower electronic states, 3 runs (90 to 101 atoms): 22 to 345 s each on 16 vCPUs (AMD EPYC).", "r²SCAN+rVV10 single point on a slab, with a search for lower electronic states, 2 runs (90 to 101 atoms): 124 to 279 s each on 16 vCPUs (AMD EPYC, Intel Xeon).", "optB88-vdW single point on a slab, with a search for lower electronic states, 2 runs (90 to 101 atoms): 64 to 68 s each on 16 vCPUs (Intel Xeon).", "RPBE single point on a slab, with a search for lower electronic states, 2 runs (90 to 101 atoms): 38 to 40 s each on 16 vCPUs (AMD EPYC).", "rev-vdW-DF2 force constants of an adsorbate by finite differences in the DFT code, 2 runs (101 atoms): 389 to 1,327 s each on 16 vCPUs (AMD EPYC, Intel Xeon)."]}